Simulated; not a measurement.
{"formula": "RbSn2VBr8", "space_group": "P-1", "property": "magnetocrystalline anisotropy and orbital moments", "method": {"name": "r²SCAN with spin–orbit coupling, in the projected form, by second variation", "program": "dft", "known_error": "Our tests hardly cover such a crystal, and so don't give its error. r²SCAN has no unique form for spins that can tilt. On 60 random magnets with small cells, in the DFT code but with older PAW data and coarser k-meshes, the spin–orbit part in its multicollinear form, which we trust less, differed from the projected form's by a median of 21%, and had the other sign for 6. In the projected form, second variation came within 10% of self-consistent runs for 56 of the 58 of those that had both."}, "notes": ["These values belong to the calculated collinear order, which may well not be the real one, and another order would have others.", "The anisotropy is for 0 K, and includes the dipolar energy. We haven't tested the orbital moments against measurements.", "An element's sites are numbered as they come in the structure.", "The remaining notes are on the crystal's structure and ground state.", "In our tests on five chlorides and bromides, the gap in r²SCAN with a U was up to 1.5 eV too narrow.", "r²SCAN+U+rVV10 can choose the wrong magnetic order, or give one to a crystal that really has none."], "caution": "Some of these results are doubtful; see the notes after them.", "values": {"anisotropy_constant_MJ_per_m3": 0.069, "anisotropy_energy_meV_per_magnetic_atom": 0.17, "easy_axis": "[−0.31 1 0.50]", "hard_axis": "[0.29 −0.36 1]", "direction_is_clear_of_the_known_error": null, "spin_magnetisation_T": 0.06, "orbital_moments_μB": {"spins along [−0.31 1 0.50]": {"V": -0.03, "Br2": 0.004, "Br3": 0.003}, "spins along [1 0.45 0]": {"V": -0.016, "Br2": 0.003, "Br3": 0.003}}}, "structure": {"cell": {"a": 7.285, "b": 6.731, "c": 8.269, "alpha": 106.44, "beta": 90.39, "gamma": 89.8}, "sites": [["Rb", "1a", 0, 0, 0], ["Sn", "2i", 0.4408, 0.4802, 0.7366], ["V", "1g", 0, 0.5, 0.5], ["Br", "2i", 0.0648, 0.3901, 0.7738], ["Br", "2i", 0.2446, 0.2485, 0.352], ["Br", "2i", 0.2404, 0.7823, 0.5976], ["Br", "2i", 0.5734, 0.2294, 0.9578]], "relaxed_in": "r²SCAN+U+rVV10 (U = 1 eV on V)", "starting_structure": "a calculated one from the Alexandria database"}, "ground_state": {"method": "r²SCAN+U+rVV10", "program": "dft", "energy_above_hull_meV_per_atom": 40, "magnetic_order": "ferromagnetic", "kind_of_order_is_decided_in_this_method": false}, "notes_on_the_results": {"notes": ["These values may be far off, even in sign, since it is an insulator whose V has 2 of one spin's d orbitals, and none of the other's, over 80% full.", "Spin–orbit coupling is added to the collinear state by second variation. In r²SCAN the spin moments within atomic spheres are V 1.85 μB. This calculation leaves out the U, so its moments and gap differ from the ground state's. Without spin–orbit coupling, and on a rough k-mesh, the gap is about 0.7 eV.", "The easiest direction comes out as [−0.31 1 0.50]. Spins along [1 0.45 0] cost 0.168 meV per magnetic atom more, and along [0.29 −0.36 1], the hardest, 0.714. The barrier between the first two is K = 0.069 MJ/m³. In our tests on insulators semilocal functionals have missed by as much as this K, so which direction is easiest is in some doubt.", "In meV per magnetic atom, the energy along [1 0.45 0] less that along [−0.31 1 0.50] is made of +0.168 from spin–orbit coupling in second variation and +0.000 from the dipolar fields between the atoms (without a sample's shape). Half the change in each element's spin–orbit energy is Rb −0.002, Sn −0.012, V +0.066, Br +0.106. That splits what two elements cause together equally between them, and would add up to the first part if second order were exact.", "Orbital moments are means over a site's atoms, projected on orthogonalised (Löwdin) atomic orbitals, in second variation, and positive where parallel to the atom's spin.", "The anisotropy field 2|K|/M would be 2.90 T and the hardness 4.92, but no field, magnetic hardness or energy product is given as a value where μ₀M is under 0.2 T.", "The dipolar part is summed over the spin density of the run without spin–orbit coupling. It leaves out each atom's field on itself, taking an atom to be all the points that lie nearest to it.", "In its projected form, r²SCAN sees the spin density only along the direction that is being tested, so a tilt of the spins away from that direction has no exchange field.", "The finest k-mesh has 384 points, with a smearing of 0.05 eV. The directions are compared by their free energies at that smearing. The PAW data and the cutoff, of 429 eV, are the defaults of the DFT code.", "The remaining notes are on the crystal's structure and ground state.", "The crystal's relaxation moved far from the starting structure.", "The magnetic order is undecided, since the lowest states are too close to rank with confidence.", "The gap depends on the order: in r²SCAN+U+rVV10 and on the same k-points, another state, with opposed spins and no net moment, has a gap that is 0.06 eV wider."]}, "run_times": {"this_property": ["r²SCAN single point (12 atoms, 48 k-points, spin-polarised): 94 s on 4 vCPUs (Intel Xeon).", "NumPy and SciPy, dipolar sum over the spin density: 20 s on 4 vCPUs (Intel Xeon).", "r²SCAN single point with force-theorem magnetic anisotropy, continued from the converged state (12 atoms, 48 k-points, 384-point k-mesh for the non-self-consistent bands, spin-polarised): 7.8 min on 4 vCPUs (Intel Xeon).", "Together these used 39 vCPU-minutes."]}}